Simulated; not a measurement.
{"formula": "Ba3NiO4", "space_group": "R-3", "property": "vacancy", "of": {"defect": "Ba vacancy", "charge": 0}, "method": {"name": "r²SCAN+U (U = 2.4 eV on Ni) supercell, relaxed in a fixed cell", "program": "dft"}, "notes": ["Those differ slightly, which adds to the error of any difference between the runs, and can by itself fail a check.", "It is in an antiferromagnetic supercell of 96 atoms that repeats every 12.0 Å.", "In the compound the chemical potential of Ba is at most its element's, and wherever it is lower, the vacancy costs less by as much.", "Only the neutral defect was calculated, though in a crystal with a gap a charged one may cost less.", "The remaining notes are on the crystal's structure and ground state.", "In our tests on oxides of divalent Mn or Ni, the gap in r²SCAN with a U was mostly too narrow, by up to 1.8 eV.", "r²SCAN+U can choose the wrong magnetic order, or give one to a crystal that really has none."], "values": {"formation_energy_with_its_atom_put_in_its_element_eV": 6.47, "element_as": "bcc Ba (space group Im-3m)", "change_of_net_moment_muB": 2.0}, "structure": {"cell": {"a": 7.86, "c": 16.626}, "sites": [["Ba", "18f", 0.0028, 0.4162, 0.2515], ["Ni", "6c", 0, 0, 0.2416], ["O", "3a", 0, 0, 0], ["O", "3b", 0, 0, 0.5], ["O", "18f", 0.0011, 0.7665, 0.2512]], "relaxed_in": "r²SCAN+U (U = 2.4 eV on Ni)", "starting_structure": "a calculated one from the Materials Project"}, "ground_state": {"method": "r²SCAN+U", "program": "dft", "energy_above_hull_meV_per_atom": 30, "magnetic_order": "antiferromagnetic"}, "notes_on_the_results": {"notes": ["Relaxing moves the nearest atoms: 7 O by 0.13 to 0.31 Å outwards; 1 Ni by 0.13 Å inwards.", "The crystal's gap in r²SCAN+U is 2.31 eV, and the vacancy leaves 5.0 empty states in it, about 0.8 eV above the valence band (from 0.6 to 1.0 eV in this cell), and 1.0 empty states in it, about 1.4 eV above the valence band.", "If Ba's charge in the crystal is +2, as was assumed, its vacancy leaves two holes. A U can hold them on single atoms, so relaxations were started with them on chosen atoms, and with none chosen. In the lowest, no single atom with a U takes up much of them. Of the four starts, three ended in that state. The start on 1 Ni at 3.3 Å and 1 Ni at 3.7 Å ended with them partly on 1 Ni at 3.3 Å, 0.20 eV higher. No start put a lone hole on a single anion. Other placements may be lower.", "A learned potential (PET-OMat) gave DFT its first guess, and found no other low minimum by pushing the atoms around this vacancy. Two further starting structures for DFT had a new bond between two of the vacancy's anions. Those gave no clearly lower form. Also relaxed: the same site from a starting structure with bonded anions, 0.15 eV higher (its largest move is Ba's 0.32 Å); the same site from a starting structure with bonded anions, 2.25 eV higher (its largest move is O's 1.94 Å and its shortest new contact is O–O at 1.50 Å).", "The remaining notes are on the crystal's structure and ground state.", "The crystal's relaxation began in space group R-3c with 16 atoms in the primitive cell, and didn't keep that symmetry."]}, "run_times": {"this_property": ["The learned potential PET-OMat, relaxations of a supercell with a vacancy (95 atoms, 1 defect position): 57 s on 16 vCPUs (Intel Xeon).", "r²SCAN+U relaxation in a fixed cell (95 atoms, 8 k-points, spin-polarised, 23 steps): 4.6 h on 16 vCPUs (AMD EPYC).", "r²SCAN+U relaxation in a fixed cell, 11 runs (8 k-points, spin-polarised): from 4.3 min (96 atoms, 6 steps) to 36 min (95 atoms, 20 steps) on 16 vCPUs (AMD EPYC), summing to 3.4 h.", "r²SCAN+U single point, 3 runs (spin-polarised): from 37 s (32 atoms, 24 k-points) to 3.6 min (95 atoms, 12 k-points) on 16 vCPUs (AMD EPYC), summing to 4.9 min.", "Together these used 129 vCPU-hours.", "Its runs, timed or not, include those on the perfect crystal, but not any shared ones behind its element's energy."]}}